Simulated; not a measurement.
{"formula": "In3Bi", "space_group": "I4/mmm", "property": "electric field gradients and quadrupole couplings", "method": {"name": "r²SCAN+rVV10", "program": "dft", "known_error": "In our tests on 74 crystals, 83 quadrupole couplings of various elements lay typically 10% from the measured ones, and within 25% four times in five, though small ones can be far off."}, "notes": ["The gradients are for atoms at rest. Vzz is the tensor's principal value of largest size. A coupling is the size of eQVzz/h, for the isotope's tabulated quadrupole moment Q (Stone, IAEA, INDC(NDS)-0833, 2021, and for Bi arXiv:2503.19488). A site's number counts its element's sites in the structure's order. The gradients are calculated with harder PAW data than usual, which can change the gradients at elements other than Bi by about a tenth.", "Spin–orbit coupling is left out, which can move the gradients at and beside In and Bi. In our tests it moved some heavy elements' by next to nothing, and Bi's in Bi₂Se₃ by over half."], "caution": "Some of these results are doubtful; see the notes after them.", "structure": {"cell": {"a": 4.908, "c": 9.187}, "sites": [["In", "2a", 0, 0, 0], ["In", "4d", 0, 0.5, 0.25], ["Bi", "2b", 0, 0, 0.5]], "relaxed_in": "r²SCAN+rVV10", "starting_structure": "a calculated one from the Alexandria database"}, "values": {"sites": {"In1": {"Vzz_1e21_V_per_m2": -3.89, "asymmetry": 0.0, "isotope": "115In", "quadrupole_coupling_size_MHz": 72.6, "highest_NQR_line_MHz": 12.1}, "In2": {"Vzz_1e21_V_per_m2": -2.4, "asymmetry": 0.0, "isotope": "115In", "quadrupole_coupling_size_MHz": 44.9, "highest_NQR_line_MHz": 7.48}, "Bi": {"Vzz_1e21_V_per_m2": 6.65, "asymmetry": 0.0, "Vzz_axis": "along c", "isotope": "209Bi", "quadrupole_coupling_size_MHz": 67.9, "highest_NQR_line_MHz": 11.3}}}, "ground_state": {"method": "r²SCAN+rVV10", "program": "dft", "energy_above_hull_meV_per_atom": 56, "magnetic_order": "none"}, "notes_on_the_results": {"notes": ["By Löwdin's projections, Bi's p orbital along the axis of Vzz holds 0.97 electrons, and the two across it 1.00 each on average. These counts move charge from anions to cations, so they compare only between sites with like neighbours, and to about 0.03 electron. In our tests an imbalance of under 0.2 electron followed the gradient poorly.", "At In1 and In2, a coarser mesh of k-points may change the gradient by up to a quarter, or by 0.04 × 10²¹ V/m² where it is small."]}, "run_times": {"this_property": ["r²SCAN+rVV10 single point with electric field gradients, 2 runs (4 atoms, 800 eV cutoff): 19 s (3,456 k-points) and 32 s (9,216 k-points) on 16 vCPUs (AMD EPYC).", "r²SCAN+rVV10 single point (4 atoms, 2,025 k-points): 21 s on 4 vCPUs (AMD EPYC).", "Together these used 15 vCPU-minutes."]}}